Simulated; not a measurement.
{"formula": "SiC", "space_group": "P3m1", "property": "a calculation that gave no result", "of": {"calculation": "a switching path"}, "method": {"name": "a switching path, for the crystal as relaxed in r²SCAN", "program": "The DFT code for the ground state"}, "notes": ["The remaining notes are on the crystal's structure and ground state.", "The gap in r²SCAN is typically 20 to 30% too narrow, by our tests."], "caution": "Some of these results are doubtful; see the notes after them.", "structure": {"cell": {"a": 3.078, "c": 67.986}, "sites": [["Si", "1a", 0, 0, 0], ["Si", "1a", 0, 0, 0.0741], ["Si", "1a", 0, 0, 0.1482], ["Si", "1a", 0, 0, 0.2963], ["Si", "1a", 0, 0, 0.3704], ["Si", "1a", 0, 0, 0.5185], ["Si", "1a", 0, 0, 0.5926], ["Si", "1a", 0, 0, 0.7408], ["Si", "1a", 0, 0, 0.8519], ["Si", "1b", "1/3", "2/3", 0.0371], ["Si", "1b", "1/3", "2/3", 0.1852], ["Si", "1b", "1/3", "2/3", 0.2593], ["Si", "1b", "1/3", "2/3", 0.4074], ["Si", "1b", "1/3", "2/3", 0.4815], ["Si", "1b", "1/3", "2/3", 0.6296], ["Si", "1b", "1/3", "2/3", 0.7037], ["Si", "1b", "1/3", "2/3", 0.7778], ["Si", "1b", "1/3", "2/3", 0.926], ["Si", "1c", "2/3", "1/3", 0.1111], ["Si", "1c", "2/3", "1/3", 0.2222], ["Si", "1c", "2/3", "1/3", 0.3333], ["Si", "1c", "2/3", "1/3", 0.4445], ["Si", "1c", "2/3", "1/3", 0.5556], ["Si", "1c", "2/3", "1/3", 0.6667], ["Si", "1c", "2/3", "1/3", 0.8148], ["Si", "1c", "2/3", "1/3", 0.8889], ["Si", "1c", "2/3", "1/3", 0.963], ["C", "1a", 0, 0, 0.0278], ["C", "1a", 0, 0, 0.1019], ["C", "1a", 0, 0, 0.176], ["C", "1a", 0, 0, 0.3241], ["C", "1a", 0, 0, 0.3982], ["C", "1a", 0, 0, 0.5463], ["C", "1a", 0, 0, 0.6204], ["C", "1a", 0, 0, 0.7686], ["C", "1a", 0, 0, 0.8797], ["C", "1b", "1/3", "2/3", 0.0649], ["C", "1b", "1/3", "2/3", 0.213], ["C", "1b", "1/3", "2/3", 0.2871], ["C", "1b", "1/3", "2/3", 0.4352], ["C", "1b", "1/3", "2/3", 0.5093], ["C", "1b", "1/3", "2/3", 0.6574], ["C", "1b", "1/3", "2/3", 0.7315], ["C", "1b", "1/3", "2/3", 0.8056], ["C", "1b", "1/3", "2/3", 0.9538], ["C", "1c", "2/3", "1/3", 0.139], ["C", "1c", "2/3", "1/3", 0.2501], ["C", "1c", "2/3", "1/3", 0.3612], ["C", "1c", "2/3", "1/3", 0.4723], ["C", "1c", "2/3", "1/3", 0.5834], ["C", "1c", "2/3", "1/3", 0.6945], ["C", "1c", "2/3", "1/3", 0.8426], ["C", "1c", "2/3", "1/3", 0.9167], ["C", "1c", "2/3", "1/3", 0.9908]], "relaxed_in": "r²SCAN", "starting_structure": "a calculated one from the Materials Project"}, "ground_state": {"method": "r²SCAN", "program": "dft", "energy_above_hull_meV_per_atom": 0, "magnetic_order": "none"}, "notes_on_the_results": {"notes": ["Those differ slightly, which adds to the error of any difference between the runs, and can by itself fail a check.", "The polarisation would be the change from a reference, a non-polar structure halfway to the reversed crystal, and each near one that DFT was given couldn't be relaxed, or changed too far as it relaxed. The search went on to far references, which take a large shear, or a shift of over 1.2 Å for some atom or 0.56 Å as a root mean square. A far one, in space group P-1, lies 132 meV per atom above the crystal. It gives no polarisation, since on the way to it the gap closes, or falls under 0.15 eV, in r²SCAN (whose gaps are usually too narrow). Of six far references that were found, DFT was given only the one that a learned potential, PET-OMat, chose after relaxing each itself. No value here is the potential's."]}, "run_times": {"this_calculation": ["r²SCAN relaxation, 10 runs (54 atoms): from 44 s (144 k-points, 5 steps) to 3.0 min (144 k-points, 6 steps) on 16 vCPUs, summing to 18 min.", "r²SCAN single point, 5 runs (54 atoms): from 33 s (144 k-points) to 66 s (256 k-points) on 16 vCPUs (AMD EPYC), summing to 4.3 min.", "The learned potential PET-OMat, screening of polarisation-switching paths (54 atoms, 6 paths): 2.4 min on 4 vCPUs (AMD EPYC).", "r²SCAN single point with band energies, 3 runs (54 atoms, 100 k-points): from 35 s (bands at 34 k-points) to 64 s (bands at 173 k-points) on 16 vCPUs (AMD EPYC), summing to 2.4 min.", "r²SCAN single point with Berry-phase polarisation, 3 runs (54 atoms, 128 k-points): 34 to 53 s each on 16 vCPUs (AMD EPYC), summing to 2.2 min.", "r²SCAN single point with Berry-phase polarisation (54 atoms, 128 k-points): 5.2 min on 16 vCPUs (AMD EPYC).", "r²SCAN single point with Berry-phase polarisation, stopped by an error, 2 runs (54 atoms, 128 k-points): 2.5 to 3.3 min each on 16 vCPUs.", "Together these used 10 vCPU-hours."]}}